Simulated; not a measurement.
{"material": "I4/mmm Pt₂Si(101) on P4₂/mnm MoO₂(001)", "family": "joints between two conductors", "design": {"substrate": "MoO2 P4_2/mnm", "film": "Pt2Si", "fit": 1}, "method": "One abrupt interface between two stoichiometric slabs in vacuum, at 0 K, with the film strained to the substrate. Indices are on the axes of each space group's standard setting. Each crystal was relaxed beforehand in r²SCAN+rVV10 in VASP. The learned potential PET-MAD ranked its faces and endings, and with D3 chose the arrangement, and but for magnetic metals and some other magnets set the film's thinning and inner displacements and each slab's far face, which DFT holds as they are. r²SCAN+rVV10 in our DFT code (PAW, 480 eV, dipole correction) relaxed up to 6 Å on each side of the interface, and the same atoms of each slab alone, for up to three pairs of endings. The values are those of the pair with the highest work of separation less the cost of its two cuts, which is the potential's less what the bare slabs gain in DFT.", "check_against_measurements": {"summary": "The works were compared with published values for 30 pairs. The 6 pairs of solid elements, whose values rest on estimated surface energies, were 0.27 J/m² off (root mean square), but the 24 of a metal on a carbide, nitride or boride, mostly measured as liquid drops and then raised by 28% (the median by which the solid metals' calculated surface energies exceed their liquids' measured surface tensions), were 1.3 J/m² too high on average, and their differences hardly beat predicting none (1.15 against 1.26 J/m²). The work functions of 41 faces, nearly all of elements, were 0.31 eV off, and 0.11 eV too low on average. Works between other compounds, and the distance, are unchecked. About a fifth of the library was added after this comparison: most of its magnets, ordered alloys and semimetals, every crystal of over 24 atoms, and those with Pr, Nd or a noble gas.", "properties": {"work of separation": {"bar": "missed, with an error in a change of 1.18 J/m², against a bar of 0.45 and 1.44 for predicting no change", "least_change_taken_as_resolved": "1.45 J/m²"}, "contact potential": {"bar": "missed, with an error in a change of 0.41 eV, against a bar of 0.30 and 0.82 for predicting no change", "least_change_taken_as_resolved": "0.45 eV"}}}, "warnings": ["MoO₂ is taken to have no magnetic order, and so has no spin here, whether or not r²SCAN would give it a moment.", "Nothing tests how far the two crystals would react in time, or whether this interface could be grown. Other faces, endings or oxygen contents can give very different values."], "substrate": {"formula": "MoO2", "space_group": "P4_2/mnm", "lattice_lengths_A": [4.912, 4.912, 2.706], "face": "(001)", "cells_in_the_ending": 1, "outer_planes_before_relaxing": "MoO₂, MoO₂ at 1.4 Å, MoO₂ at 2.7 Å", "on_the_relaxed_bare_face": "each element's outermost atom lies at a depth of 0.0 Å for O and 0.2 Å for Mo", "bare_work_function_eV": 4.28}, "film": {"formula": "Pt2Si", "space_group": "I4/mmm", "lattice_lengths_A": [3.938, 3.938, 5.954], "face": "(101)", "cells_in_the_ending": 1, "outer_planes_before_relaxing": "Pt, Si at 0.8 Å, Pt at 1.6 Å", "on_the_relaxed_bare_face": "each element's outermost atom lies at a depth of 0.0 Å for Pt and 0.4 Å for Si", "note": "The lattice lengths are the unstrained crystal's, and the bare levels the strained film's.", "bare_work_function_eV": 5.13}, "fit": "5 cells of Pt₂Si(101) on 3 of MoO₂(001), with [1-3-1] along [110], in 72.4 Å² and 141 atoms; the film is strained by +3.7% and −0.7% in the plane and −1.5% along its normal", "values": {"work_of_separation_J_per_m2": 1.33, "shortest_distance_across_A": 2.53, "contact_potential_eV": 0.85}, "standard_errors": {}, "definitions": {"work_of_separation_J_per_m2": "The energy to part the interface into two relaxed slabs, with the film still strained.", "shortest_distance_across_A": "The shortest distance between an atom of the substrate and one of the film.", "contact_potential_eV": "The film's work function less the substrate's, on the bare faces that join."}, "search": ["the learned potential PET-MAD, with D3's dispersion, relaxed 32 placings, and has a work of separation of 1.36 J/m² for this one", "MoO₂ ends, before relaxing and in one cell of its face, in MoO₂, MoO₂ at 1.4 Å, MoO₂ at 2.7 Å", "Pt₂Si ends, before relaxing and in one cell of its face, in Pt, Si at 0.8 Å, Pt at 1.6 Å"], "other_endings": [], "bonding": "shortest distance across 2.53 Å (Pt–Mo, the film's atom first); contacts within 1.17 times their covalent radii and 0.7 Å of both atoms' shortest: Pt–Mo 5.5 per nm² at 2.53–2.75 Å, Si–Mo 1.4 per nm² at 2.80 Å", "structure": {"cell_A": [[4.912, 4.912, 0.0], [-9.824, 4.912, 0.0], [0.0, 0.0, 38.4]], "symbols": "Mo O O Mo O O Mo O O Mo O O Mo O O Mo O O Mo O O Mo O O Mo O O Mo O O Mo O O Mo O O Mo O O Mo O O Mo O O Mo O O Mo O O Mo O O Mo O O Mo O O Mo O O Mo O O Mo O O Mo O O Mo O O Mo O O Mo O O Pt Si Pt Pt Si Pt Pt Si Pt Pt Si Pt Pt Si Pt Pt Si Pt Pt Si Pt Pt Si Pt Pt Si Pt Pt Si Pt Pt Si Pt Pt Si Pt Pt Si Pt Pt Si Pt Pt Si Pt Pt Si Pt Pt Si Pt Pt Si Pt Pt Si Pt Pt Si Pt", "substrate_atoms": 81, "positions_from_the_learned_potential_A": [[-4.91, 4.91, 7.52], [-6.22, 3.61, 7.27], [-3.61, 6.22, 7.28], [-2.46, 7.36, 8.63], [-1.09, 6.0, 8.68], [-3.83, 8.73, 8.67], [-4.91, 4.91, 9.96], [-6.29, 3.53, 9.96], [-3.53, 6.29, 9.96], [-2.46, 7.37, 11.19], [-1.06, 5.97, 11.37], [-3.86, 8.76, 11.37], [-4.91, 4.91, 12.78], [-6.29, 3.53, 12.78], [-3.53, 6.29, 12.78], [-2.43, 7.34, 14.22], [-1.04, 5.96, 14.14], [-3.81, 8.72, 14.08], [-4.91, 4.91, 15.31], [-6.26, 3.54, 15.43], [-3.53, 6.27, 15.42], [-2.46, 7.38, 16.81], [-1.09, 6.0, 16.88], [-3.87, 8.79, 16.77], [-4.96, 4.96, 18.08], [-6.29, 3.6, 17.99], [-3.59, 6.28, 17.99], [-4.91, 9.82, 7.52], [-6.22, 8.52, 7.27], [-8.52, 6.22, 7.28], [-7.37, 7.36, 8.63], [-6.0, 6.0, 8.68], [1.09, 3.82, 8.67], [-4.91, 9.82, 9.96], [-6.29, 8.45, 9.96], [-8.45, 6.29, 9.96], [-7.37, 7.37, 11.19], [-5.97, 5.97, 11.37], [1.06, 3.85, 11.37], [0.0, 0.0, 12.78], [3.53, 3.53, 12.78], [1.38, 1.38, 12.78], [2.43, 2.48, 14.22], [-6.02, 6.01, 14.08], [1.05, 3.87, 14.14], [0.0, 0.0, 15.3], [3.54, 3.56, 15.43], [1.36, 1.38, 15.42], [-7.36, 7.37, 16.81], [-5.95, 5.95, 16.77], [1.09, 3.83, 16.88], [-4.87, 9.78, 18.08], [-6.22, 8.45, 17.99], [-8.45, 6.23, 17.99], [-0.0, 4.91, 7.52], [-1.3, 3.61, 7.27], [1.31, 6.22, 7.28], [-2.46, 2.45, 8.63], [-1.09, 1.09, 8.68], [-3.83, 3.82, 8.67], [0.0, 4.91, 9.96], [-1.38, 3.53, 9.96], [1.38, 6.29, 9.96], [-2.46, 2.45, 11.19], [-1.06, 1.06, 11.37], [-3.86, 3.85, 11.37], [0.0, 4.91, 12.78], [-1.38, 3.53, 12.78], [1.38, 6.29, 12.78], [-2.46, 2.45, 14.27], [-1.1, 1.1, 14.07], [-3.81, 3.81, 14.07], [0.0, 4.91, 15.63], [-1.36, 3.55, 15.49], [1.36, 6.28, 15.49], [-2.44, 2.46, 16.86], [-1.04, 1.04, 16.84], [-3.87, 3.87, 16.85], [0.02, 4.93, 18.17], [-1.36, 3.55, 18.09], [1.35, 6.27, 18.11], [0.97, 5.61, 31.13], [-4.61, 2.98, 30.73], [-2.29, 2.35, 29.77], [-4.58, 3.03, 28.21], [-2.31, 2.39, 27.39], [0.95, 5.66, 26.61], [-2.44, 2.43, 24.97], [0.83, 5.71, 24.21], [-4.75, 3.1, 23.4], [0.83, 5.75, 21.85], [-0.81, 4.11, 20.89], [-2.46, 2.46, 20.4], [-6.89, 3.65, 31.13], [-7.56, 5.93, 30.73], [-5.24, 5.3, 29.77], [-7.53, 5.98, 28.21], [-5.26, 5.34, 27.39], [-6.91, 3.7, 26.61], [-5.39, 5.38, 24.97], [-7.05, 3.73, 24.19], [-7.72, 6.01, 23.36], [-7.03, 3.71, 21.82], [-3.7, 7.05, 20.81], [-5.4, 5.43, 20.49], [-2.96, 4.63, 31.13], [-3.63, 6.91, 30.73], [-1.31, 6.28, 29.77], [-3.6, 6.96, 28.21], [-1.33, 6.32, 27.39], [-2.98, 4.68, 26.61], [-1.46, 6.36, 24.97], [-3.1, 4.73, 24.19], [-3.8, 7.01, 23.36], [-3.09, 4.76, 21.81], [-4.73, 3.12, 20.89], [-1.4, 6.35, 20.33], [-0.01, 1.68, 31.13], [-0.68, 3.97, 30.73], [1.64, 3.33, 29.77], [-0.65, 4.02, 28.21], [1.62, 3.37, 27.39], [-0.03, 1.73, 26.61], [1.49, 3.41, 24.97], [-0.15, 1.78, 24.19], [-0.82, 4.08, 23.4], [-0.16, 1.83, 21.81], [3.11, 5.1, 20.89], [1.43, 3.53, 20.33], [-5.91, 7.58, 31.13], [3.25, 4.95, 30.73], [-4.26, 9.23, 29.77], [3.28, 5.0, 28.21], [-4.27, 9.26, 27.39], [-5.92, 7.63, 26.61], [-4.41, 9.31, 24.97], [-6.06, 7.66, 24.19], [3.11, 5.06, 23.39], [-6.12, 7.72, 21.82], [-7.69, 6.14, 20.8], [-4.4, 9.34, 20.49]], "relaxed_positions_A": [[-4.91, 4.91, 7.52], [-6.22, 3.61, 7.27], [-3.61, 6.22, 7.28], [-2.46, 7.36, 8.63], [-1.09, 6.0, 8.68], [-3.83, 8.73, 8.67], [-4.91, 4.91, 9.96], [-6.29, 3.53, 9.96], [-3.53, 6.29, 9.96], [-2.46, 7.37, 11.19], [-1.06, 5.97, 11.37], [-3.86, 8.76, 11.37], [-4.91, 4.91, 12.78], [-6.29, 3.53, 12.78], [-3.53, 6.29, 12.78], [-2.45, 7.36, 14.18], [-1.09, 6.01, 14.06], [-3.82, 8.73, 14.08], [-4.92, 4.92, 15.31], [-6.26, 3.53, 15.42], [-3.53, 6.26, 15.42], [-2.37, 7.28, 16.76], [-1.03, 5.95, 16.72], [-3.84, 8.75, 16.78], [-4.97, 4.97, 18.03], [-6.24, 3.57, 17.97], [-3.57, 6.23, 17.97], [-4.91, 9.82, 7.52], [-6.22, 8.52, 7.27], [-8.52, 6.22, 7.28], [-7.37, 7.36, 8.63], [-6.0, 6.0, 8.68], [1.09, 3.82, 8.67], [-4.91, 9.82, 9.96], [-6.29, 8.45, 9.96], [-8.45, 6.29, 9.96], [-7.37, 7.37, 11.19], [-5.97, 5.97, 11.37], [1.06, 3.85, 11.37], [0.0, 0.0, 12.78], [3.53, 3.53, 12.78], [1.38, 1.38, 12.78], [2.44, 2.47, 14.19], [-6.0, 6.01, 14.07], [1.09, 3.82, 14.06], [0.0, -0.01, 15.32], [3.53, 3.57, 15.42], [1.35, 1.38, 15.42], [-7.45, 7.45, 16.76], [-5.98, 5.98, 16.78], [1.04, 3.88, 16.72], [-4.86, 9.76, 18.03], [-6.26, 8.5, 17.97], [-8.51, 6.26, 17.97], [-0.0, 4.91, 7.52], [-1.3, 3.61, 7.27], [1.31, 6.22, 7.28], [-2.46, 2.45, 8.63], [-1.09, 1.09, 8.68], [-3.83, 3.82, 8.67], [0.0, 4.91, 9.96], [-1.38, 3.53, 9.96], [1.38, 6.29, 9.96], [-2.46, 2.45, 11.19], [-1.06, 1.06, 11.37], [-3.86, 3.85, 11.37], [0.0, 4.91, 12.78], [-1.38, 3.53, 12.78], [1.38, 6.29, 12.78], [-2.45, 2.46, 14.2], [-1.09, 1.09, 14.08], [-3.82, 3.82, 14.08], [0.0, 4.92, 15.33], [-1.37, 3.54, 15.45], [1.37, 6.28, 15.45], [-2.45, 2.47, 16.75], [-1.06, 1.06, 16.83], [-3.86, 3.85, 16.84], [0.01, 4.92, 18.4], [-1.29, 3.61, 18.05], [1.3, 6.21, 18.09], [0.95, 5.59, 31.12], [-4.63, 2.96, 30.71], [-2.32, 2.33, 29.76], [-4.61, 3.01, 28.19], [-2.33, 2.36, 27.38], [0.93, 5.64, 26.6], [-2.47, 2.41, 24.96], [0.8, 5.69, 24.19], [-4.76, 3.07, 23.38], [0.82, 5.73, 21.82], [-0.83, 4.09, 20.94], [-2.47, 2.45, 20.38], [-6.91, 3.62, 31.12], [-7.58, 5.91, 30.71], [-5.26, 5.27, 29.76], [-7.55, 5.96, 28.19], [-5.28, 5.31, 27.38], [-6.93, 3.67, 26.6], [-5.41, 5.35, 24.96], [-7.07, 3.71, 24.18], [-7.73, 6.0, 23.35], [-7.04, 3.7, 21.81], [-3.71, 7.04, 20.81], [-5.41, 5.43, 20.48], [-2.98, 4.61, 31.12], [-3.65, 6.89, 30.71], [-1.34, 6.25, 29.76], [-3.62, 6.94, 28.19], [-1.35, 6.29, 27.38], [-3.0, 4.66, 26.6], [-1.48, 6.34, 24.96], [-3.13, 4.71, 24.18], [-3.82, 6.99, 23.35], [-3.1, 4.76, 21.79], [-4.74, 3.11, 20.9], [-1.4, 6.34, 20.29], [-0.04, 1.66, 31.12], [-0.7, 3.94, 30.71], [1.61, 3.31, 29.76], [-0.68, 3.99, 28.19], [1.6, 3.35, 27.38], [-0.05, 1.71, 26.6], [1.46, 3.39, 24.96], [-0.17, 1.75, 24.17], [-0.83, 4.06, 23.4], [-0.16, 1.81, 21.79], [3.11, 5.09, 20.9], [1.42, 3.52, 20.28], [-5.93, 7.55, 31.12], [3.23, 4.93, 30.71], [-4.28, 9.2, 29.76], [3.25, 4.98, 28.19], [-4.3, 9.24, 27.38], [-5.95, 7.6, 26.6], [-4.43, 9.28, 24.96], [-6.09, 7.64, 24.17], [3.09, 5.04, 23.38], [-6.13, 7.7, 21.8], [-7.7, 6.11, 20.82], [-4.4, 9.32, 20.48]], "largest_force_eV_per_A": 0.062}, "run_times": ["structure search with the learned potential PET-MAD and D3 (141 atoms): 300 s on 16 vCPUs (AMD EPYC).", "r²SCAN+rVV10 relaxation of a slab in our DFT code, 3 runs (60 to 141 atoms): 118 to 1,744 s each on 16 vCPUs (Intel Xeon).", "r²SCAN+rVV10 single point of a slab in our DFT code, 3 runs (60 to 141 atoms): 76 to 386 s each on 16 vCPUs (Intel Xeon)."]}